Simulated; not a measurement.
{"formula": "FeCu2", "space_group": "I4/mmm", "property": "plasma frequency and Fermi velocity", "method": {"name": "r²SCAN", "program": "The DFT code and BoltzTraP2 26.3.1", "known_error": "In our tests on 28 metals, its plasma frequencies missed the measured ones by 13% in the median and were mostly too high, most of all in the magnets Fe and FeSn, at 1.7 and 2.6 times the measured."}, "notes": ["BoltzTraP2 interpolated the bands from 525 irreducible k-points. The sums over the Fermi surface are at 300 K, without spin–orbit coupling. The plasma frequency is Drude's, unscreened. All electrons are taken to have one mean free path λ, which isn't calculated. Correlations that make electrons heavier are left out.", "These are the figures of the magnetic order that is given, and can change much with that order.", "The remaining notes are on the crystal's structure and ground state.", "r²SCAN puts the magnetic metals Cr, Fe and Co too low in energy beside many of their compounds, so one that has been made can seem unstable, most of all where that element is among its competing phases.", "r²SCAN can give a metal moments that are too large, or that the real one lacks, and can choose the wrong order."], "structure": {"cell": {"a": 2.517, "c": 11.052}, "sites": [["Fe", "2a", 0, 0, 0], ["Cu", "4e", 0, 0, 0.3317]], "relaxed_in": "r²SCAN", "starting_structure": "a calculated one from the Alexandria database"}, "values": {"plasma_frequency_eV": 7.26, "rms_fermi_velocity_1e5_m_per_s": 7.04, "resistivity_times_mean_free_path_1e-16_ohm_m2": 7.5, "lowest_plasma_frequency_eV": 7.24, "highest_plasma_frequency_eV": 7.28, "resistivity_times_mean_free_path_along_best_axis_1e-16_ohm_m2": 7.24, "resistivity_times_mean_free_path_along_worst_axis_1e-16_ohm_m2": 8.08, "spin_polarisation_of_current_percent": 36}, "ground_state": {"method": "r²SCAN", "program": "dft", "energy_above_hull_meV_per_atom": 100, "magnetic_order": "ferromagnetic"}, "notes_on_the_results": {"notes": ["The plasma frequency is 7.24 eV in the ab plane and 7.28 along c, with a root mean square of 7.26.", "The resistivity times λ is 7.24 × 10⁻¹⁶ Ω m² in the ab plane and 8.08 along c, with a harmonic mean of 7.50.", "The mean plasma frequency is 5.99 eV for the majority spin and 4.09 eV for the minority spin, which add in squares. In these sums the two spins have 0.12 and 0.35 states per eV and atom, with root-mean-square velocities of 11.5 and 4.60 × 10⁵ m/s. With one relaxation time, the current's spin polarisation is 36%, in favour of the majority spin."]}, "run_times": {"this_property": ["r²SCAN single point with band energies, 2 runs (3 atoms, 6,400 k-points, spin-polarised): 44 s (bands at 320 k-points) and 48 s (bands at 180 k-points) on 4 vCPUs (Intel Xeon).", "r²SCAN single point with band energies (3 atoms, 6,400 k-points, bands at 525 k-points, spin-polarised): 14 s on 16 vCPUs (Intel Xeon).", "BoltzTraP2, band interpolation and Boltzmann transport, 2 runs (3 atoms, 7 bands): 12 s (180 irreducible k-points) and 17 s (525 irreducible k-points) on 4 vCPUs (AMD EPYC).", "Together these used 12 vCPU-minutes."]}}